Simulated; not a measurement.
{"material": "amorphous SiO₂/largely crystalline HfO₂ with an oxide layer of 50% Be and 50% Ga", "family": "dipole layers between amorphous silica and largely crystalline hafnia", "design": {"dopant": "Be", "codopant": "Ga", "share": 50}, "added_cations_1e14_per_cm2": {"Be": 3.63, "Ga": 3.63}, "method": "Learned potentials made this structure. NEP89 quenched the two films, and PET-MAD relaxed them, and then, with every mass set to 25 u, melted the middle of the stack at 5000 K, held it at 3200 K for 4.5 ps, cooled it to 1400 K in 9 ps and then to 100 K, and relaxed it. r²SCAN at 500 eV (PAW, Γ point, dipole correction) then relaxed it for up to 12 steps, towards 0.12 eV/Å. Atoms tagged 0 stayed where the potentials put them, and those tagged 2 moved as one body. The undoped stacks' and crystalline oxides' values were calculated beforehand in the DFT code, with the same PAW files. A threshold shift is the vacuum step of a blank, which is the same stack with a layer of HfO₂, less this stack's.", "check_against_measurements": "This method missed its check: for six elements, differences between mean shifts were 0.32 V off, where 0.25 was allowed and predicting no change gives 0.44. That supports a large change's direction, and not its size. The other quantities are unchecked. No measured shift was compared for Be. No measured shift was compared for Ga.", "limits": "There is no silicon channel, gate metal or fixed charge, and the layer was put at the interface by hand. The potentials have no explicit long-range electrostatics. PET-MAD's energies favour large dipoles more than r²SCAN's do, so it probably exaggerates differences between layers. The slab's free faces can set its gap. The melt's height is fixed by an assumed volume for each oxide, which the added thickness mostly repeats.", "note": "This is one small glass. Its step scatters from glass to glass by 0.6 to 1.2 V, depending on the layer, so only the mean of many is a prediction. A state's shares are as the DFT code divides it among the atoms, and another division would give other shares.", "zero_of_the_shifts": "The blank only adds HfO₂ to HfO₂, which should shift nothing, yet its vacuum step lies 0.26 ± 0.05 V from that of the stack with no layer, for an unknown cause. So the zero of these shifts is unsure by about that much, and those from the blank were mostly more negative than the measured ones.", "threshold_shift_of_all_cells_V": {"mean": 0.03, "standard_error": 0.076, "cells": 126, "mean_from_the_stack_with_no_layer": 0.293}, "r2SCAN": {"vacuum_step_hafnia_less_silica_eV": -0.929, "slab_gap_eV": 4.288, "highest_filled_state_shares": {"O": 0.95, "Si": 0.0, "Hf": 0.05, "Ga": 0.0, "Be": 0.0}, "lowest_empty_state_shares": {"O": 0.49, "Si": 0.02, "Hf": 0.27, "Ga": 0.2, "Be": 0.03}, "threshold_shift_V": -1.457, "largest_force_left_eV_per_angstrom": 0.062, "dopants": {"Be": {"effective_coordination_number": 3.4, "oxygen_bond_angstrom": 1.602, "share_of_its_oxygens_on_Si": 0.5, "share_of_its_oxygens_on_Hf": 0.6}, "Ga": {"effective_coordination_number": 4.49, "oxygen_bond_angstrom": 1.905, "share_of_its_oxygens_on_Si": 0.17, "share_of_its_oxygens_on_Hf": 0.89}}, "Si_O_Si_bridges": 41, "oxygens_on_one_Si": 14, "O_O_bonds": 0}, "structure_from_the_learned_potentials": {"cell_angstrom": [10.5, 10.5, 28.0], "elements": "O Si Si Si O O O Si O O O Si Si O Si O Si Si Si O Si O O Si O O O Si Si O O O O O Si O O Si O O Si O O O O Si O O Si O O O O Si O Si O O O Si Si O O Si O O O O O O O O Hf O O Hf O O O O Hf O O Hf Hf O Hf O O O Hf O Hf O O O O O Hf O Hf O O O Hf O O Hf O O Hf Hf O O Hf O O O O Hf Hf O O O O Hf O Hf O O Hf O O O Hf O O O Hf O Hf O O Hf O O Ga Ga O Be O Ga O O O Be O Ga Be O O Be", "tags": "111000111110010001101110010110011100010110000011001010110000011100100001212122111212211222111112212121112212111121222211221111222212112222221121111111111111111111", "positions_angstrom": [[2.8, 5.254, 13.361], [4.365, 2.467, 10.669], [6.48, 7.26, 9.058], [1.159, 3.825, 5.89], [6.919, 7.622, 5.906], [6.469, 1.469, 6.127], [10.247, 3.849, 9.737], [9.797, 2.475, 10.552], [8.102, 10.234, 14.2], [10.244, 0.983, 10.093], [4.285, 2.889, 12.217], [8.874, 3.632, 6.215], [10.361, 4.846, 8.391], [7.069, 1.592, 15.478], [3.841, 4.795, 5.694], [1.033, 4.197, 7.477], [7.846, 0.888, 6.804], [7.192, 1.154, 9.879], [3.324, 10.296, 10.08], [4.77, 3.497, 5.295], [6.897, 6.539, 11.86], [1.805, 9.776, 10.283], [3.944, 5.281, 16.089], [8.081, 8.376, 6.789], [1.217, 0.791, 8.126], [8.27, 6.097, 12.63], [1.856, 8.238, 7.307], [4.5, 2.144, 13.655], [0.637, 10.396, 9.329], [8.982, 2.022, 6.509], [10.392, 9.069, 8.759], [5.728, 5.618, 12.417], [5.476, 8.254, 9.791], [6.472, 8.138, 12.153], [2.26, 1.358, 7.024], [3.602, 4.779, 7.293], [3.718, 9.927, 8.517], [10.187, 2.685, 13.672], [2.317, 4.683, 5.101], [8.18, 2.295, 10.502], [1.322, 5.153, 13.942], [7.567, 8.204, 8.349], [1.594, 2.268, 5.875], [10.159, 4.002, 5.264], [4.715, 6.122, 5.372], [6.066, 3.047, 6.178], [1.282, 6.001, 15.325], [7.013, 10.281, 10.75], [0.318, 7.854, 7.783], [0.245, 6.421, 8.556], [8.774, 2.806, 16.836], [8.157, 9.908, 6.248], [3.208, 1.388, 10.367], [4.162, 3.597, 8.235], [10.368, 2.533, 12.083], [5.847, 9.186, 11.048], [7.372, 3.883, 5.653], [3.384, 2.216, 7.836], [7.768, 0.681, 8.39], [3.17, 9.232, 7.141], [5.41, 7.195, 6.382], [4.063, 3.826, 9.816], [7.131, 6.347, 10.241], [8.786, 8.779, 14.451], [5.585, 6.609, 7.897], [2.811, 0.039, 6.247], [5.731, 1.842, 10.052], [9.612, 7.793, 6.662], [8.996, 4.578, 7.538], [4.389, 8.449, 6.45], [5.712, 3.369, 7.75], [5.266, 0.774, 13.36], [4.194, 0.059, 22.47], [4.01, 5.081, 18.709], [5.666, 0.06, 21.085], [2.768, 0.328, 18.596], [2.901, 8.816, 22.842], [8.186, 7.058, 20.891], [6.989, 8.698, 19.305], [7.437, 1.672, 19.267], [8.886, 0.778, 16.157], [8.189, 3.559, 20.892], [9.914, 0.429, 17.859], [4.194, 3.56, 22.473], [6.778, 5.312, 21.376], [6.913, 5.345, 19.238], [7.939, 3.516, 18.682], [5.661, 7.06, 21.083], [0.095, 1.809, 22.893], [0.094, 8.811, 22.895], [4.707, 5.222, 14.043], [9.317, 4.989, 18.375], [1.836, 2.045, 15.955], [4.704, 7.42, 17.952], [1.587, 5.471, 19.205], [2.94, 0.06, 20.884], [5.342, 8.808, 22.898], [1.859, 8.923, 19.152], [9.446, 3.559, 22.473], [7.212, 6.978, 17.189], [1.527, 5.314, 21.371], [1.727, 1.903, 19.337], [3.135, 1.951, 14.492], [8.907, 5.395, 15.428], [1.531, 1.811, 21.37], [0.41, 7.063, 21.08], [7.536, 10.208, 17.256], [6.781, 1.81, 21.378], [4.606, 10.337, 18.33], [5.579, 9.318, 15.586], [5.907, 9.087, 17.657], [8.521, 6.951, 18.764], [5.666, 3.56, 21.086], [1.147, 3.776, 17.018], [1.53, 8.812, 21.368], [0.415, 0.061, 21.079], [0.092, 5.311, 22.896], [5.339, 5.311, 22.899], [10.146, 7.044, 17.389], [2.495, 3.687, 18.645], [9.444, 7.06, 22.472], [8.192, 0.054, 20.892], [3.233, 2.225, 17.391], [9.719, 9.225, 15.753], [7.49, 7.762, 14.758], [7.341, 3.55, 15.508], [2.938, 3.562, 20.889], [9.449, 0.057, 22.472], [8.152, 5.312, 22.846], [8.155, 1.812, 22.847], [0.355, 8.954, 17.482], [2.898, 5.316, 22.842], [10.386, 1.49, 14.774], [6.408, 5.45, 15.36], [6.779, 8.81, 21.376], [2.934, 7.069, 20.887], [0.413, 3.562, 21.08], [2.902, 1.813, 22.841], [4.191, 7.062, 22.471], [5.342, 1.81, 22.899], [2.912, 6.978, 18.802], [9.499, 8.766, 18.994], [8.152, 8.809, 22.849], [5.555, 5.562, 17.466], [5.416, 3.291, 14.417], [9.711, 8.228, 13.283], [8.409, 10.426, 18.993], [6.35, 0.162, 14.624], [4.465, 7.256, 14.536], [9.031, 5.095, 13.781], [0.009, 5.597, 13.089], [2.978, 6.821, 15.69], [1.741, 0.149, 16.826], [2.217, 7.763, 17.026], [8.77, 3.492, 13.847], [9.647, 6.856, 12.752], [0.948, 3.58, 14.268], [10.395, 5.271, 16.795], [7.656, 6.459, 15.688], [4.358, 9.803, 11.243], [6.419, 3.723, 17.326], [5.801, 8.025, 14.798]]}, "structure_after_r2SCAN": {"cell_angstrom": [10.5, 10.5, 28.0], "elements": "O Si Si Si O O O Si O O O Si Si O Si O Si Si Si O Si O O Si O O O Si Si O O O O O Si O O Si O O Si O O O O Si O O Si O O O O Si O Si O O O Si Si O O Si O O O O O O O O Hf O O Hf O O O O Hf O O Hf Hf O Hf O O O Hf O Hf O O O O O Hf O Hf O O O Hf O O Hf O O Hf Hf O O Hf O O O O Hf Hf O O O O Hf O Hf O O Hf O O O Hf O O O Hf O Hf O O Hf O O Ga Ga O Be O Ga O O O Be O Ga Be O O Be", "tags": "111000111110010001101110010110011100010110000011001010110000011100100001212122111212211222111112212121112212111121222211221111222212112222221121111111111111111111", "positions_angstrom": [[2.864, 5.508, 13.31], [4.363, 2.512, 10.672], [6.471, 7.278, 9.058], [1.159, 3.825, 5.89], [6.919, 7.622, 5.906], [6.469, 1.469, 6.127], [10.261, 3.86, 9.727], [9.812, 2.499, 10.557], [8.176, 10.518, 14.136], [10.274, 1.002, 10.122], [4.261, 3.021, 12.185], [8.874, 3.632, 6.215], [10.361, 4.846, 8.391], [7.133, 1.883, 15.416], [3.841, 4.795, 5.694], [1.033, 4.197, 7.477], [7.846, 0.888, 6.804], [7.191, 1.19, 9.868], [3.324, 10.324, 10.078], [4.77, 3.497, 5.295], [6.944, 6.646, 11.858], [1.81, 9.79, 10.284], [3.979, 5.582, 16.074], [8.081, 8.376, 6.789], [1.217, 0.791, 8.126], [8.341, 6.315, 12.621], [1.856, 8.238, 7.307], [4.532, 2.367, 13.647], [0.635, 10.403, 9.335], [8.982, 2.022, 6.509], [10.392, 9.069, 8.759], [5.802, 5.706, 12.419], [5.476, 8.29, 9.777], [6.478, 8.223, 12.142], [2.26, 1.358, 7.024], [3.602, 4.779, 7.293], [3.718, 9.927, 8.517], [10.243, 2.929, 13.653], [2.317, 4.683, 5.101], [8.199, 2.314, 10.481], [1.388, 5.424, 13.894], [7.567, 8.204, 8.349], [1.594, 2.268, 5.875], [10.159, 4.002, 5.264], [4.715, 6.122, 5.372], [6.066, 3.047, 6.178], [1.353, 6.286, 15.268], [7.015, 10.318, 10.731], [0.318, 7.854, 7.783], [0.245, 6.421, 8.556], [8.81, 3.11, 16.803], [8.157, 9.908, 6.248], [3.217, 1.415, 10.372], [4.162, 3.597, 8.235], [10.378, 2.636, 12.08], [5.846, 9.234, 11.025], [7.372, 3.883, 5.653], [3.384, 2.216, 7.836], [7.768, 0.681, 8.39], [3.17, 9.232, 7.141], [5.41, 7.195, 6.382], [4.052, 3.855, 9.801], [7.152, 6.403, 10.244], [8.859, 9.065, 14.407], [5.585, 6.609, 7.897], [2.811, 0.039, 6.247], [5.735, 1.888, 10.06], [9.612, 7.793, 6.662], [8.996, 4.578, 7.538], [4.389, 8.449, 6.45], [5.712, 3.369, 7.75], [5.313, 1.009, 13.342], [4.244, 0.406, 22.431], [4.068, 5.416, 18.682], [5.716, 0.407, 21.046], [2.818, 0.661, 18.58], [2.951, 9.163, 22.803], [8.236, 7.405, 20.852], [7.021, 9.028, 19.259], [7.489, 2.002, 19.22], [8.936, 1.084, 16.13], [8.239, 3.906, 20.853], [9.969, 0.754, 17.821], [4.244, 3.906, 22.434], [6.828, 5.659, 21.337], [6.959, 5.685, 19.199], [7.987, 3.844, 18.643], [5.711, 7.407, 21.044], [0.145, 2.156, 22.854], [0.144, 9.157, 22.856], [4.741, 5.477, 14.048], [9.366, 5.315, 18.347], [1.884, 2.336, 15.949], [4.76, 7.744, 17.9], [1.642, 5.812, 19.153], [2.99, 0.407, 20.845], [5.392, 9.155, 22.859], [1.908, 9.256, 19.115], [9.496, 3.906, 22.434], [7.276, 7.288, 17.134], [1.577, 5.661, 21.332], [1.772, 2.245, 19.3], [3.178, 2.176, 14.496], [8.977, 5.698, 15.394], [1.581, 2.158, 21.33], [0.46, 7.409, 21.041], [7.581, 10.525, 17.215], [6.831, 2.156, 21.339], [4.649, 10.66, 18.279], [5.648, 9.59, 15.534], [5.948, 9.412, 17.61], [8.568, 7.281, 18.721], [5.716, 3.907, 21.047], [1.191, 4.091, 16.984], [1.58, 9.159, 21.329], [0.465, 0.408, 21.04], [0.142, 5.658, 22.856], [5.389, 5.658, 22.86], [10.21, 7.361, 17.364], [2.55, 4.024, 18.607], [9.494, 7.407, 22.433], [8.242, 0.4, 20.853], [3.284, 2.549, 17.368], [9.782, 9.52, 15.707], [7.564, 8.047, 14.711], [7.376, 3.833, 15.48], [2.988, 3.909, 20.85], [9.498, 0.404, 22.433], [8.202, 5.659, 22.807], [8.205, 2.159, 22.808], [0.411, 9.276, 17.451], [2.948, 5.662, 22.803], [10.452, 1.761, 14.773], [6.464, 5.742, 15.319], [6.829, 9.157, 21.337], [2.984, 7.416, 20.847], [0.463, 3.909, 21.041], [2.952, 2.159, 22.802], [4.241, 7.408, 22.432], [5.392, 2.156, 22.859], [2.969, 7.313, 18.767], [9.53, 9.098, 18.941], [8.202, 9.156, 22.81], [5.616, 5.885, 17.44], [5.427, 3.542, 14.395], [9.77, 8.493, 13.235], [8.452, 10.755, 18.953], [6.434, 0.431, 14.586], [4.532, 7.528, 14.498], [9.114, 5.359, 13.773], [0.078, 5.868, 13.044], [3.029, 7.132, 15.646], [1.789, 0.456, 16.817], [2.274, 8.079, 16.983], [8.846, 3.762, 13.83], [9.7, 7.116, 12.721], [1.013, 3.845, 14.199], [10.445, 5.589, 16.77], [7.72, 6.748, 15.644], [4.359, 9.837, 11.241], [6.472, 4.043, 17.292], [5.874, 8.303, 14.74]]}, "run_times": ["melt and quench of 2 cells with the learned potential PET-MAD, 64 runs (162 atoms): 2,162 to 5,181 s each on 4 vCPUs (AMD EPYC, Intel Xeon).", "r²SCAN relaxation, 127 runs (162 atoms): 99 to 544 s each on 16 vCPUs (AMD EPYC, Intel Xeon).", "HSE06 single point, 4 runs (162 atoms): 390 to 727 s each on 16 vCPUs (AMD EPYC, Intel Xeon)."]}